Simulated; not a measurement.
{"formula": "EuPS3", "space_group": "P2_1/c", "property": "band gap and magnetic moments under pressure", "method": {"name": "r²SCAN, from cells of slightly less and more volume with the shape and atoms relaxed, at 0 K", "program": "dft", "known_error": "In our tests of r²SCAN on nine mostly stiff crystals without moments, the gap's dE/d ln V was on average 1.0 eV from the measured one and its dE/dP 7 meV per GPa, though a soft crystal's error per GPa can be many times that, and those tests say nothing of a magnet's slopes."}, "notes": ["The remaining notes are on the crystal's structure and ground state.", "r²SCAN can make the volume of a compound of divalent Eu 5% too small.", "r²SCAN puts europium's filled 4f states too high, so the real gap may be much wider than r²SCAN's.", "r²SCAN can choose the wrong magnetic order, or give one to a crystal that really has none."], "structure": {"cell": {"a": 6.634, "b": 7.555, "c": 11.288, "beta": 124.29}, "sites": [["Eu", "4e", 0.2073, 0.1163, 0.2494], ["P", "4e", 0.132, 0.6071, 0.0661], ["S", "4e", 0.0856, 0.1989, 0.9397], ["S", "4e", 0.2812, 0.6874, 0.9599], ["S", "4e", 0.369, 0.4995, 0.2609]], "relaxed_in": "r²SCAN", "starting_structure": "a measured one from the Crystallography Open Database"}, "values": {"gap_slope_with_pressure_meV_per_GPa": -38.7, "gap_slope_with_log_volume_eV": 1.32, "least_direct_gap_slope_with_log_volume_eV": 1.28, "log_moment_slope_with_log_volume": 0.01, "hydrostatic_bulk_modulus_GPa": 34.1}, "ground_state": {"method": "r²SCAN", "program": "dft", "energy_above_hull_meV_per_atom": 0, "band_gap_eV": 0.91, "magnetic_order": "ferromagnetic"}, "notes_on_the_results": {"notes": ["With 2% less and more volume (steps of 0.02 in ln V), and the shape and atoms relaxed, in the same magnetic order, the pressure changes by +0.72 and −0.64 GPa, which is a bulk modulus of 34.1 GPa. Each 1% of volume changes a by 0.43%, b by 0.31% and c by 0.30%, and the angles too.", "The r²SCAN gap changes by −26 meV when squeezed and by +27 meV when stretched, so dE/d ln V is 1.32 eV and dE/dP is −38.7 meV per GPa.", "The least direct gap changes by −26 meV when squeezed and by +26 meV when stretched, so its dE/d ln V is 1.28 eV and its dE/dP is −37.7 meV per GPa.", "The integral of the spin density's size, which is 1.43 μB per atom, changes by −0.02% when squeezed and by +0.02% when stretched, so d ln m/d ln V is 0.01. The net moment doesn't change."]}, "run_times": {"this_property": ["r²SCAN relaxation in a fixed cell, 7 runs (20 atoms, 90 k-points, spin-polarised): from 28 s (1 step) to 91 s (5 steps) on 16 vCPUs (AMD EPYC), summing to 7.1 min.", "r²SCAN single point with band energies, 3 runs (20 atoms, 90 k-points, spin-polarised): from 35 s (bands at 60 k-points) to 40 s (bands at 45 k-points) on 16 vCPUs (AMD EPYC), summing to 1.9 min.", "Together these used 2.4 vCPU-hours."]}}